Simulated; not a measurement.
{"formula": "MnCoAl2", "space_group": "P4/mmm", "property": "surface energy and work function", "of": {"face": "(1 1 0)", "terminations": ["2 Al, with MnCo at 1.42 Å beneath it as cut", "MnCo, with 2 Al at 1.42 Å beneath it as cut"]}, "method": {"name": "r²SCAN on a slab", "program": "dft", "known_error": "In our r²SCAN tests on four faces of Fe and Ni, work functions were 0.25 to 1.0 eV too low, and Fe's mean surface energy matched measurement; other magnets' are untested."}, "notes": ["The slab was started in the crystal's magnetic order, and no other was tried at the face.", "The surface stress is rough: in our test on one face of a metal, it went from 0.8 to 1.9 N/m with the mesh and the thickness.", "The moments are sizes, for each element's outermost atoms, however deep those lie. Each is within a sphere whose radius is about 0.4 of its atom's shortest bond, so a change in that bond at the face changes the value by that alone.", "The cut breaks 22.8 Co–Al (2.54 Å), 22.8 Mn–Al (2.54 Å), 11.4 Al–Al (2.84 Å) and 11.4 Mn–Co (2.84 Å) bonds per nm², for the two new faces together.", "The slab's two sides differ, so its energy and stress are their means, and any pair of numbers is in the order of the terminations.", "The slab is bare and stoichiometric. A learned potential (PET-OMat) chose its cut and starting positions, from which r²SCAN relaxed it, with its middle held. A reconstruction may have been missed, and no other thickness was tried.", "The remaining notes are on the crystal's structure and ground state.", "r²SCAN puts the magnetic metals Cr, Fe and Co too low in energy beside many of their compounds, so one that has been made can seem unstable, most of all where that element is among its competing phases.", "r²SCAN can give a metal moments that are too large, or that the real one lacks, and can choose the wrong order."], "caution": "The crystal's structure or ground state is in some doubt; see the notes after the results.", "structure": {"cell": {"a": 4.021, "c": 3.092}, "sites": [["Mn", "1a", 0, 0, 0], ["Co", "1c", 0.5, 0.5, 0], ["Al", "2e", 0, 0.5, 0.5]], "relaxed_in": "r²SCAN", "starting_structure": "a calculated one from the Alexandria database", "slab": {"atoms": 16, "thickness_A": 11.4, "surface_cell": {"a": 3.09, "b": 5.69, "gamma": 90.0}}}, "values": {"mean_surface_energy_J_per_m2": 2.32, "work_function_eV": [3.57, 3.94], "mean_tensile_surface_stress_averaged_over_directions_N_per_m": 1.7, "outer_atoms_move_out_from_slab_middle_A": [{"Al": -0.06}, {"Mn": 0.32, "Co": -0.14}], "moment_within_spheres_of_topmost_atoms_μB": [{"Mn": 2.75, "Co": 1.21}, {"Mn": 4.1, "Co": 1.19}], "their_moment_within_spheres_in_the_crystal_μB": [{"Mn": 2.9, "Co": 0.93}, {"Mn": 2.9, "Co": 0.93}]}, "ground_state": {"method": "r²SCAN", "program": "dft", "energy_above_hull_meV_per_atom": 58, "magnetic_order": "ferrimagnetic"}, "notes_on_the_results": {"notes": ["Another cut of this face gives 2.27 J/m².", "Another cut of this face gives 2.22 J/m².", "The remaining notes are on the crystal's structure and ground state.", "Another structure of this formula, one from the Materials Project in space group P4/mmm too but with its atoms arranged differently, lies 37 meV per atom below the crystal."]}, "run_times": {"this_property": ["The learned potential PET-OMat, first guess at the structure, which DFT may not use (4 atoms): 9 s on 4 vCPUs (AMD EPYC).", "The learned potential PET-OMat, screening and relaxations of candidate slabs, 4 runs (at most 96 atoms): from 28 s (1 face) to 2.8 min (13 faces) on 16 vCPUs (AMD EPYC), summing to 4.4 min.", "r²SCAN relaxation in a fixed cell, 5 runs (spin-polarised, cell with vacuum): from 24 s (12 atoms, 108 k-points, 5 steps) to 2.7 min (32 atoms, 48 k-points, 5 steps) on 16 vCPUs, summing to 4.8 min.", "r²SCAN single point, 6 runs (spin-polarised): from 16 s (16 atoms, 196 k-points, cell with vacuum) to 2.0 min (32 atoms, 90 k-points, cell with vacuum) on 16 vCPUs, summing to 5.2 min.", "r²SCAN single point, 3 runs (4 atoms, spin-polarised): from 28 s (4,116 k-points) to 76 s (4,140 k-points) on 4 vCPUs (Intel Xeon), summing to 2.6 min.", "Together these used 4.0 vCPU-hours.", "These runs were for 5 cuts of its faces together."]}}